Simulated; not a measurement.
{"formula": "TiCo4Ga5", "space_group": "P4/mmm", "property": "plasma frequency and Fermi velocity", "method": {"name": "r²SCAN", "program": "The DFT code and BoltzTraP2 26.3.1", "known_error": "In our tests on 28 metals, its plasma frequencies missed the measured ones by 13% in the median and were mostly too high, most of all in the magnets Fe and FeSn, at 1.7 and 2.6 times the measured."}, "notes": ["BoltzTraP2 interpolated the bands from 2664 irreducible k-points. The sums over the Fermi surface are at 300 K, without spin–orbit coupling, averaged over magnetic domains. The plasma frequency is Drude's, unscreened. All electrons are taken to have one mean free path λ, which isn't calculated. Correlations that make electrons heavier are left out.", "These are the figures of the magnetic order that is given, and can change much with that order.", "The remaining notes are on the crystal's structure and ground state.", "r²SCAN puts the magnetic metals Cr, Fe and Co too low in energy beside many of their compounds, so one that has been made can seem unstable, most of all where that element is among its competing phases.", "r²SCAN can give a metal moments that are too large, or that the real one lacks, and can choose the wrong order."], "caution": "The crystal's structure or ground state is in some doubt; see the notes after the results.", "values": {"plasma_frequency_eV": 3.02, "rms_fermi_velocity_1e5_m_per_s": 3.1, "resistivity_times_mean_free_path_1e-16_ohm_m2": 18.6, "lowest_plasma_frequency_eV": 2.99, "highest_plasma_frequency_eV": 3.04, "resistivity_times_mean_free_path_along_best_axis_1e-16_ohm_m2": 18.1, "resistivity_times_mean_free_path_along_worst_axis_1e-16_ohm_m2": 19.5}, "structure": {"cell": {"a": 2.849, "c": 15.3}, "sites": [["Ti", "1a", 0, 0, 0], ["Co", "2g", 0, 0, 0.2188], ["Co", "2g", 0, 0, 0.4065], ["Ga", "1d", 0.5, 0.5, 0.5], ["Ga", "2h", 0.5, 0.5, 0.1243], ["Ga", "2h", 0.5, 0.5, 0.3122]], "relaxed_in": "r²SCAN", "starting_structure": "a calculated one from the Alexandria database"}, "ground_state": {"method": "r²SCAN", "program": "dft", "energy_above_hull_meV_per_atom": 80, "magnetic_order": "antiferromagnetic"}, "notes_on_the_results": {"notes": ["The plasma frequency is 3.04 eV in the ab plane and 2.99 along c, with a root mean square of 3.02. On their own k-mesh, these sums have 0.45 states per eV and atom at the Fermi level.", "The resistivity times λ is 18.1 × 10⁻¹⁶ Ω m² in the ab plane and 19.5 along c, with a harmonic mean of 18.6.", "The remaining notes are on the crystal's structure and ground state.", "In its magnetic order, a distortion strains the crystal by up to 1.2%, which is averaged out in the structure that is given."]}, "run_times": {"this_property": ["r²SCAN single point with band energies, 16 runs (20 atoms, 392 k-points, spin-polarised): from 46 s (bands at 72 k-points) to 2.2 min (bands at 444 k-points) on 16 vCPUs (AMD EPYC), summing to 24 min.", "BoltzTraP2, band interpolation and Boltzmann transport, 5 runs (20 atoms, 18 bands): from 5 s (72 irreducible k-points) to 46 s (2,664 irreducible k-points) on 4 vCPUs (Intel Xeon), summing to 70 s.", "Together these used 6.4 vCPU-hours."]}}